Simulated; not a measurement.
{"formula": "RbKNiBr4", "space_group": "P2_1/m", "property": "refractive index and optical absorption", "method": {"name": "r²SCAN+U+rVV10 by independent particles, moved to HSE06's gap, without excitons, local fields, phonons or spin–orbit coupling", "program": "dft", "known_error": "We have no test on magnets, and in our tests on 54 other crystals with direct gaps over 1.2 eV, it missed the refractive index measured below the gap by 3% on average."}, "notes": ["In a magnet one shift for all transitions is crude, and those within an ion's own shell, which colour many such crystals, are missing.", "The onsets share the error of HSE06's gap. In our tests on 44 magnetic insulators of 3d metals, HSE06 missed the measured gap, mostly an edge of absorption, by 0.7 eV on average, and was usually too wide.", "The remaining notes are on the crystal's structure and ground state.", "In our tests on five chlorides and bromides, the gap in r²SCAN with a U was up to 1.5 eV too narrow.", "r²SCAN+U+rVV10 can choose the wrong magnetic order, or give one to a crystal that really has none."], "values": {"refractive_index_at_long_wavelengths": 1.74, "electronic_permittivity": 3.03, "refractive_index_at_589_nm": 1.78, "refractive_index_at_589_nm_by_polarisation": {"nearly perpendicular to the bc plane": 1.76, "along b": 1.77, "at 9° from c": 1.81}, "birefringence_at_long_wavelengths": 0.047, "birefringence_at_589_nm": 0.056, "abbe_number": 22, "onset_of_direct_absorption_at_1_per_μm_eV": 3.49, "onset_above_band_gap_eV": 0.06, "onset_of_direct_absorption_at_10_per_μm_eV": 3.9, "direct_absorption_at_589_nm_per_μm": 0, "efficiency_of_an_ideal_solar_cell_0.5_μm_thick_by_direct_absorption_percent": 1.3}, "structure": {"cell": {"a": 6.852, "b": 7.312, "c": 9.723, "beta": 111.08}, "sites": [["Rb", "2e", 0.2215, 0.25, 0.4241], ["K", "2e", 0.3018, 0.25, 0.9569], ["Ni", "2e", 0.7218, 0.25, 0.8006], ["Br", "2e", 0.8803, 0.25, 0.0644], ["Br", "2e", 0.9017, 0.25, 0.631], ["Br", "4f", 0.5158, 0.4974, 0.2585]], "relaxed_in": "r²SCAN+U+rVV10 (U = 2.4 eV on Ni)", "starting_structure": "a calculated one from the Alexandria database"}, "ground_state": {"method": "r²SCAN+U+rVV10", "program": "dft", "energy_above_hull_meV_per_atom": 52, "magnetic_order": "antiferromagnetic"}, "notes_on_the_results": {"notes": ["Every transition is moved up by 0.90 eV, which makes the least direct gap 3.46 eV, as in HSE06. The band gap in HSE06 is 3.43 eV, and without phonons nothing is absorbed between the two.", "The transition across r²SCAN+U+rVV10's least direct gap is weak: its Kane energy 2|p|²/m is 0.02 eV, as a mean over polarisations. That is summed over the 2 transitions within about 0.03 eV of the lowest. The first transition at that point whose mean Kane energy is 1 eV or more lies 2.06 eV higher.", "The polarisations' onsets lie close together: their spread, from where one reaches 1 per μm to where all do, is 0.05 eV.", "Up to 10 eV, the mean ε₂, smoothed by 0.1 eV, has peaks of 1.2 at 4.0 eV, 0.67 at 5.5 eV and 1.8 at 6.8 eV."]}, "run_times": {"this_property": ["HSE06 single point with band energies (28 atoms, 9 k-points, bands at 7 k-points, spin-polarised): 2.2 min on 32 vCPUs (Intel Xeon).", "r²SCAN+U+rVV10 single point with independent-particle optics (28 atoms, 45 k-points, 304 bands, k·p interpolation between the k-points, spin-polarised): 4.5 min on 16 vCPUs (Intel Xeon).", "r²SCAN+U+rVV10 single point with independent-particle optics (28 atoms, 45 k-points, 1 k-point for the optics, 84 empty bands, spin-polarised): 4.2 min on 16 vCPUs (Intel Xeon).", "Together these used 3.5 vCPU-hours."]}}